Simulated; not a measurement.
{"series": "recombinative desorption, as the crystal changes (reaction: Cl* + H* → HCl(g); face: (0001)-2×2 with N adatoms; cover of the other sites: H; site: an adatom and the nearest rest atom)", "what_changes": "the crystal", "about": "These values are gathered from the members' own records, and the series may have further members that aren't given here. A pair of members is compared in the methods that have both. The methods disagree on it if two put it in opposite orders, each by more than any stated margin, and it's otherwise too close to tell if one is within that margin. Signs are counted likewise. A percentage is null where the mean size is within the margin. Agreement between methods doesn't show that they're right.", "quantities": [{"quantity": "the largest rise on the whole way from the reactants to the products, any desorption included, in eV", "methods_and_checks": ["Plane-wave PAW DFT on slabs in the DFT code, with no zero-point terms. A learned potential proposed the structures, r²SCAN+rVV10 converged them, and any other method is a single point on those. This sort of step missed our check against measurements. Against 6 measured barriers to the desorption of H₂ from Si, Ge and diamond, and of HCl and HBr from Ge, with zero-point terms added and the lowest of our mechanisms for each, r²SCAN+rVV10 was off by 0.33 eV on average (15% of their mean size), and too high in 4. On the same structures the error was 0.34 eV (15%) in HSE06-D3(BJ), 0.43 eV (19%) in rev-vdW-DF2, 0.49 eV (21%) in RPBE. Of 8 differences over 0.3 eV between those cases, r²SCAN+rVV10 had the right sign in 8, and was off by 0.63 eV (39%) on average. Most of the references rest on desorption peaks with an assumed prefactor, and are uncertain by about 15%. The largest misses, on diamond, are each for one mechanism. RPBE has no dispersion term, so can put a state that dispersion binds, as it does a large adsorbed molecule, far too high. The methods' agreement is therefore also counted without it."], "members": [{"member": "AlN, at an adatom and the nearest rest atom (N–H and Al–Cl)", "note": "No saddle was found.", "r²SCAN+rVV10": 4.96, "HSE06-D3(BJ)": 5.01, "rev-vdW-DF2": 4.66, "RPBE": 4.2, "ωB97M-V": 5.03}, {"member": "GaN, at an adatom and the nearest rest atom (N–H and Ga–Cl)", "note": "No saddle was found.", "r²SCAN+rVV10": 4.6, "HSE06-D3(BJ)": 4.67, "rev-vdW-DF2": 4.23, "RPBE": 3.74, "ωB97M-V": 4.73}, {"member": "InN, at an adatom and the nearest rest atom (N–H and In–Cl)", "note": "No saddle was found. Its own record lists a doubt.", "r²SCAN+rVV10": 4.31, "HSE06-D3(BJ)": 4.48, "rev-vdW-DF2": 3.86, "RPBE": 3.48}], "agreement": {"margin": 0.03, "all methods but RPBE": {"on_each_member's_sign": {"agree": 3, "disagree": 0}, "on_each_pair's_order": {"agree": 3, "disagree": 0}}, "all methods": {"on_each_member's_sign": {"agree": 3, "disagree": 0}, "on_each_pair's_order": {"agree": 3, "disagree": 0}}, "HSE06-D3(BJ) against r²SCAN+rVV10": {"on_each_member's_sign": {"agree": 3, "disagree": 0}, "on_each_pair's_order": {"agree": 3, "disagree": 0}, "mean_difference": 0.0967, "mean_absolute_difference_as_percent_of_the_mean_size": 2.1, "mean_absolute_difference_in_changes_between_members_as_percent_of_their_mean_size": 18.5}, "rev-vdW-DF2 against r²SCAN+rVV10": {"on_each_member's_sign": {"agree": 3, "disagree": 0}, "on_each_pair's_order": {"agree": 3, "disagree": 0}, "mean_difference": -0.373, "mean_absolute_difference_as_percent_of_the_mean_size": 8.1, "mean_absolute_difference_in_changes_between_members_as_percent_of_their_mean_size": 23.1}, "ωB97M-V against r²SCAN+rVV10": {"on_each_member's_sign": {"agree": 2, "disagree": 0}, "on_each_pair's_order": {"agree": 1, "disagree": 0}, "mean_difference": 0.1, "mean_absolute_difference_as_percent_of_the_mean_size": 2.1, "mean_absolute_difference_in_changes_between_members_as_percent_of_their_mean_size": 16.7}, "RPBE against r²SCAN+rVV10": {"on_each_member's_sign": {"agree": 3, "disagree": 0}, "on_each_pair's_order": {"agree": 3, "disagree": 0}, "mean_difference": -0.817, "mean_absolute_difference_as_percent_of_the_mean_size": 17.7, "mean_absolute_difference_in_changes_between_members_as_percent_of_their_mean_size": 15.4}}}, {"quantity": "the reaction energy, in eV", "methods_and_checks": ["Plane-wave PAW DFT on slabs in the DFT code, with no zero-point terms. A learned potential proposed the structures, r²SCAN+rVV10 converged them, and any other method is a single point on those. This sort of step missed our check against measurements. Against 6 measured barriers to the desorption of H₂ from Si, Ge and diamond, and of HCl and HBr from Ge, with zero-point terms added and the lowest of our mechanisms for each, r²SCAN+rVV10 was off by 0.33 eV on average (15% of their mean size), and too high in 4. On the same structures the error was 0.34 eV (15%) in HSE06-D3(BJ), 0.43 eV (19%) in rev-vdW-DF2, 0.49 eV (21%) in RPBE. Of 8 differences over 0.3 eV between those cases, r²SCAN+rVV10 had the right sign in 8, and was off by 0.63 eV (39%) on average. Most of the references rest on desorption peaks with an assumed prefactor, and are uncertain by about 15%. The largest misses, on diamond, are each for one mechanism. RPBE has no dispersion term, so can put a state that dispersion binds, as it does a large adsorbed molecule, far too high. The methods' agreement is therefore also counted without it."], "members": [{"member": "AlN, at an adatom and the nearest rest atom (N–H and Al–Cl)", "r²SCAN+rVV10": 4.96, "HSE06-D3(BJ)": 5.01, "rev-vdW-DF2": 4.66, "RPBE": 4.2, "ωB97M-V": 5.03}, {"member": "GaN, at an adatom and the nearest rest atom (N–H and Ga–Cl)", "r²SCAN+rVV10": 4.6, "HSE06-D3(BJ)": 4.67, "rev-vdW-DF2": 4.23, "RPBE": 3.74, "ωB97M-V": 4.73}, {"member": "InN, at an adatom and the nearest rest atom (N–H and In–Cl)", "note": "Its own record lists a doubt.", "r²SCAN+rVV10": 4.31, "HSE06-D3(BJ)": 4.48, "rev-vdW-DF2": 3.86, "RPBE": 3.48}], "agreement": {"margin": 0.03, "all methods but RPBE": {"on_each_member's_sign": {"agree": 3, "disagree": 0}, "on_each_pair's_order": {"agree": 3, "disagree": 0}}, "all methods": {"on_each_member's_sign": {"agree": 3, "disagree": 0}, "on_each_pair's_order": {"agree": 3, "disagree": 0}}, "HSE06-D3(BJ) against r²SCAN+rVV10": {"on_each_member's_sign": {"agree": 3, "disagree": 0}, "on_each_pair's_order": {"agree": 3, "disagree": 0}, "mean_difference": 0.0967, "mean_absolute_difference_as_percent_of_the_mean_size": 2.1, "mean_absolute_difference_in_changes_between_members_as_percent_of_their_mean_size": 18.5}, "rev-vdW-DF2 against r²SCAN+rVV10": {"on_each_member's_sign": {"agree": 3, "disagree": 0}, "on_each_pair's_order": {"agree": 3, "disagree": 0}, "mean_difference": -0.373, "mean_absolute_difference_as_percent_of_the_mean_size": 8.1, "mean_absolute_difference_in_changes_between_members_as_percent_of_their_mean_size": 23.1}, "ωB97M-V against r²SCAN+rVV10": {"on_each_member's_sign": {"agree": 2, "disagree": 0}, "on_each_pair's_order": {"agree": 1, "disagree": 0}, "mean_difference": 0.1, "mean_absolute_difference_as_percent_of_the_mean_size": 2.1, "mean_absolute_difference_in_changes_between_members_as_percent_of_their_mean_size": 16.7}, "RPBE against r²SCAN+rVV10": {"on_each_member's_sign": {"agree": 3, "disagree": 0}, "on_each_pair's_order": {"agree": 3, "disagree": 0}, "mean_difference": -0.817, "mean_absolute_difference_as_percent_of_the_mean_size": 17.7, "mean_absolute_difference_in_changes_between_members_as_percent_of_their_mean_size": 15.4}}}]}